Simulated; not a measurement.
{"formula": "La2ScRh3Ge4", "space_group": "P-4m2", "property": "optical response and colour of a metal", "method": {"name": "r²SCAN", "program": "dft", "known_error": "In our tests on 21 metals, its reflectance near 633 nm missed the measured one by 4 percentage points in the median, but by 19 to 28 in copper, TiN and AuAl₂, and in an earlier test by 38 in VN."}, "notes": ["The spectrum is that of independent particles, without local fields or spin–orbit coupling. The free electrons' damping isn't calculated, but taken as 0.1 eV. The transitions between bands are smeared by 0.1 eV, and their lifetimes, which would smooth peaks and dips, are left out.", "A reflectance is a flat surface's at normal incidence, and the colour is that of its mirror reflection in daylight. They and ε are means over polarisations. The film is free-standing and has that mean ε, and the sunlight is AM1.5G. The sphere is far smaller than the wavelength, and a value for a range is a mean over photon energy.", "r²SCAN misplaces the f levels of La, so the transitions from or to them are unreliable.", "The lowest plasmon is taken as the first energy at which ε₁ rises through zero with an ε₂ under 2, or under 5 if that zero is sharp. The strongest peak of energy loss can lie far higher. Over 8 eV ε₁ often grazes zero, so the plasmon can be many eV wide, and another zero could have counted. Its energy hasn't been tested against measurement."], "structure": {"cell": {"a": 4.283, "c": 10.77}, "sites": [["La", "2g", 0, 0.5, 0.2651], ["Sc", "1a", 0, 0, 0], ["Rh", "1b", 0.5, 0.5, 0], ["Rh", "2g", 0, 0.5, 0.6155], ["Ge", "1c", 0.5, 0.5, 0.5], ["Ge", "1d", 0, 0, 0.5], ["Ge", "2g", 0, 0.5, 0.8472]], "relaxed_in": "r²SCAN", "starting_structure": "a calculated one from the Alexandria database"}, "values": {"unscreened_plasma_energy_of_free_electrons_eV": 3.95, "least_unscreened_plasma_energy_over_polarisations_eV": 2.15, "polarisation_of_plasmon_and_onset": "across c", "lowest_plasmon_eV": 14.95, "interband_onset_eV": null, "reflectance_percent": {"450 nm": 41, "550 nm": 45, "633 nm": 50, "650 nm": 52}, "permittivity_at_633_nm": {"ε1": -2.0, "ε2": 13}, "interband_ε2": {"0.5 eV": 60, "0.75 eV": 45, "1 eV": 32, "1.25 eV": 18, "1.5 eV": 19, "2 eV": 12, "3 eV": 10, "5 eV": 7.8}, "plasmonic_quality_−ε1/ε2_at_633_nm": 0.16, "colour_CIELAB": {"L*": 73, "a*": 1, "b*": 4, "C*": 4}, "sunlight_absorbed_by_an_opaque_piece_percent": 44, "daylight_through_a_10_nm_film_percent": 34, "width_of_hyperbolic_range_eV": 0.0, "absorption_of_a_small_sphere_in_water_um2_per_um3": {"400 to 700 nm": 20, "700 to 1350 nm": 6.8}, "mean_interband_ε2_from_800_to_2500_nm": 32}, "ground_state": {"method": "r²SCAN", "program": "dft", "energy_above_hull_meV_per_atom": 90, "magnetic_order": "none"}, "notes_on_the_results": {"notes": ["The free electrons' plasma energy is 3.95 eV (4.6 across c and 2.1 along c). The plasmon is given for light polarised across c, where the crystal conducts best. That polarisation's ε₁ first rises through zero at 2.15 eV, but with an ε₂ of 12 that is too damped to count as a plasmon. The lowest zero that is sharp, or has little loss, is the plasmon at 14.95 eV.", "Up to 8 eV, the mean ε₂ of the transitions between bands has a local peak of 9.9 at 4.6 eV. For light polarised across c, the ε₂ of the transitions between bands is already over 1 at 0.3 eV, the lowest energy that is looked at, so no onset is given. A clear window, in which it stays under 1 just above the plasmon, is looked for only where the plasmon lies under 5 eV.", "At 633 nm, depending on the polarisation, it reflects 51% across c and 47% along c, a contrast of 4 points.", "The absorption of a small sphere of it in water has no strong, clear peak between 0.5 and 5 eV, but rises to 57 μm² per μm³ by 5 eV. The sphere's plasmon needs ε₁ near −3.5 and a small ε₂.", "From 4.64 eV to 5.52 eV, ε₁ is negative for one polarisation and positive for another, and that is the widest of several such stretches. But to count as hyperbolic it has to be larger in size than ε₂ in both, and no such range is 0.05 eV wide. Within that stretch it comes nearest at 5.05 eV, where ε is 0.78 + 7.7i across c and −0.76 + 7.6i along c."]}, "run_times": {"this_property": ["r²SCAN single point with independent-particle optics (10 atoms, 294 k-points, 147-point k-mesh for the optics, 175 bands, k·p interpolation between the k-points): 2.4 min on 4 vCPUs (Intel Xeon)."]}}